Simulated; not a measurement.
{"formula": "HgSbF6", "space_group": "P4_2/mcm", "property": "relaxed structure and formation energy", "method": {"name": "r²SCAN", "program": "our DFT code", "known_error": "On oxides and halides in our tests, it missed measured formation enthalpies by 0.07 eV per atom and volumes by 1% on average. Its competing phases and elements may have used any of our builds. Put on one zero, their energies agreed within 0.13 meV per atom in nine of ten, but about one magnetic run in fifty ended in another state."}, "notes": ["A learned potential took the relaxation's first steps, and DFT finished it. No distortion of lower symmetry was looked for, except any that an order of spins or orbitals brings, so the crystal may be unstable against one.", "The values with spin–orbit coupling rest on a further run, with no atom moved and the spins started along c. All the others leave it out. In our tests on six compounds, our DFT code and VASP differed by 0.01 eV per atom on average in the coupling's effect on the formation energy.", "The hull is built from a list of measured and predicted phases of these elements, in the same method. Most of those were relaxed by a learned potential and then loosely by DFT, which in a few left the potential's cell as it was.", "A label such as F1 counts that element's sites, in the structure's order.", "Its gap is called direct or indirect in the zone of the magnetic cell, which is twice as large as the crystal's primitive cell and folds its bands.", "r²SCAN can choose the wrong magnetic order, or give one to a crystal that really has none."], "caution": "Some of these results are doubtful; see the notes after them.", "values": {"formation_energy_eV_per_atom": -2.129, "energy_above_hull_meV_per_atom": 87, "cohesive_energy_eV_per_atom": 3.16, "band_gap_eV": 0.39, "gap_is_direct": false, "least_direct_gap_eV": 0.67, "density_g_per_cm3": 5.59, "volume_Å3_per_atom": 16.22, "magnetic_order": "antiferromagnetic", "kind_of_order_is_decided_in_this_method": true, "net_moment_μB_per_formula_unit": 0.0, "formation_energy_with_spin_orbit_eV_per_atom": -2.111, "band_gap_with_spin_orbit_eV": 0.39, "dimensions_of_bonding": 3, "is_polar": false, "nearest_neighbours_Å": {"Sb–F": 1.9, "Hg–F": 2.55}, "neighbours": {"Hg": "8 F (4 at 2.55 and 4 at 2.99 Å)", "Sb": "6 F (4 at 1.90 and 2 at 1.91 Å) [SbF₆ octahedron]", "F1": "1 Sb at 1.91 Å and 2 Hg at 2.99 Å", "F2": "1 Sb at 1.90 Å and 1 Hg at 2.55 Å (Sb–F–Hg 160°)"}, "lowest_mixture_of_other_formulas": [{"formula": "Hg3Sb2F12", "space_group": "P-1", "share_of_atoms": 0.531, "formation_energy_eV_per_atom": -2.138, "structure_is_from": "our own calculations"}, {"formula": "HgSb2F12", "space_group": "P-1", "share_of_atoms": 0.469, "formation_energy_eV_per_atom": -2.303, "structure_is_by_analogy": true}], "energy_above_that_mixture_meV_per_atom": 87}, "structure": {"cell": {"a": 5.178, "c": 9.677}, "sites": [["Hg", "2b", 0, 0, 0.25], ["Sb", "2c", 0.5, 0.5, 0], ["F", "4i", 0.2396, 0.2396, 0], ["F", "8o", 0.3156, 0.3156, 0.3619]], "relaxed_in": "r²SCAN", "before_relaxation": {"source": "a calculated one, made by putting other elements into a structure from the Materials Project or the Crystallography Open Database and relaxing it with the learned potential PET-OMat", "space_group": "P4_2/mcm", "cell": {"a": 5.241, "c": 9.85}, "sites": [["Hg", "2b", 0, 0, 0.25], ["Sb", "2c", 0.5, 0.5, 0], ["F", "4i", 0.2385, 0.2385, 0], ["F", "8o", 0.3142, 0.3142, 0.3618]]}}, "notes_on_the_results": {"notes": ["Through its 8 F, Hg shares edges with 2 Hg, and corners with 8 Sb. Through its 6 F, Sb shares corners with 8 Hg.", "The formation energy is relative to solid Hg, rhombohedral Sb and F₂ molecules.", "Another structure of this formula, one from Alexandria in space group R-3, lies 10 meV per atom above the crystal.", "In its magnetic order, a distortion strains the crystal by up to 0.3%, which is averaged out in the structure that is given.", "In r²SCAN, a gap as narrow as this crystal's is often half the real one, or less."]}, "run_times": {"relaxation_and_ground_state": ["The learned potential PET-MAD, first guess at the structure, which DFT may not use (16 atoms): 14 s on 4 vCPUs (Intel Xeon).", "Our DFT code, r²SCAN single point, 6 runs: from 10 s (16 atoms, 75 k-points, spin-polarised) to 46 s (32 atoms, 32 k-points, spin-polarised, light settings) on 4 vCPUs, summing to 2.5 min.", "Our DFT code, r²SCAN single point, 6 runs (32 atoms, 32 k-points, spin-polarised, light settings): 7 to 9 s each on 16 vCPUs (AMD EPYC), summing to 47 s.", "Our DFT code, r²SCAN relaxation, 4 runs (spin-polarised): from 15 s (16 atoms, 150 k-points, 7 steps) to 32 s (32 atoms, 72 k-points, 5 steps) on 16 vCPUs (AMD EPYC), summing to 80 s.", "Our DFT code, r²SCAN single point with band energies, 4 runs (32 atoms, spin-polarised): from 17 s (24 k-points, bands at 14 k-points) to 33 s (72 k-points, bands at 14 k-points) on 16 vCPUs, summing to 1.8 min.", "Our DFT code, r²SCAN+SOC single point with band energies (32 atoms, 24 k-points, bands at 14 k-points): 41 s on 16 vCPUs (AMD EPYC).", "Together these used 84 vCPU-minutes."]}}